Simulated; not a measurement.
{"formula": "Ga2O3", "space_group": "C2/m", "property": "the band gap in LAK, TASK, mTASK or HLE17, semilocal stand-ins for a hybrid", "method": {"name": "a meta-GGA made for gaps, starting from the crystal as relaxed in r²SCAN", "program": "VASP 6.6.1", "settings": {"functional": "LAK"}, "run_in": "LAK", "in_general": "Each meta-GGA is self-consistent on the ground state's structure and magnetic order, without spin–orbit coupling. In our tests against measured gaps, mean errors for s–p semiconductors and wide-gap insulators were: TASK +0.1 and −0.5 eV, mTASK +0.4 and +0.5, LAK −0.2 and −2.4, HLE17 −0.3 and −1.7, and r²SCAN −0.6 and −2.5. All were low for oxides with empty d shells, and TASK averaged −0.7 in oxides and fluorides. VASP gives the levels, and our own scripts find the band edges. Any check in GPAW calls Libxc through a wrapper of our own for LAK and HLE17, and makes some of its PAW files afresh."}, "structure": {"cell": {"a": 12.257, "b": 3.039, "c": 5.808, "beta": 103.8}, "sites": [["Ga", "4i", 0.0905, 0, 0.2948], ["Ga", "4i", 0.3413, 0, 0.1855], ["O", "4i", 0.1642, 0, 0.6091], ["O", "4i", 0.1733, 0, 0.0635], ["O", "4i", 0.4963, 0, 0.7562]], "relaxed_in": "r²SCAN", "starting_structure": "a measured one from the Crystallography Open Database"}, "values": {"band_gap_in_LAK_in_eV": 3.26, "excess_of_the_least_direct_gap_over_the_band_gap_in_LAK_in_eV": 0.04}, "notes_on_the_results": {"notes": ["Band gap in LAK, by VASP, on the structure that r²SCAN gave: 3.26 eV, indirect, from a point near k = (1, 0.1, −0.5) to Γ. The least direct gap is 3.30 eV, at Γ. Here k is in the reciprocal axes of the conventional cell.", "Band gap in r²SCAN itself, by our DFT code in the ground state: 3.02 eV, indirect, from a point near k = (1, 0.1, −0.5) to Γ."]}, "run_times": {"this_calculation": ["VASP, LAK ground state and band-edge search (10 atoms, 96 k-points): 2.0 min on 16 vCPUs (AMD EPYC)."]}}